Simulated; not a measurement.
{"film": "amorphous In₂O₃ (in cells of 150 atoms)", "defect": "a proton", "series": "Protons in whole cells of amorphous oxides, from film to film", "method": "Plane-wave PAW DFT in our DFT code, at the one k-point (¼, ¼, ¼) and at the film's own fixed lattice. r²SCAN found the structures, with the middle of a smooth cutoff at 330 eV in the searches and then at 540 eV. HSE06, DD-PBE0 and HISS are single points at those structures, at 510 eV. DD-PBE0 has 1/ε∞ = 0.238 of exact exchange, by the film's calculated ε∞, and HISS is a double range-separated hybrid. An even number of electrons was relaxed without spin, and then tested for a lower magnetic state in r²SCAN, but not in the hybrids. \"HSE06, relaxed\" has each structure converged again in HSE06. The search alone was at the k-point (½, ½, ½). A site is named by the metals about its O in the perfect film. The proton was relaxed from three starts on every O, and from more on the lower ones, with no anneal of the film. The hydride was relaxed in holes throughout the cell, and again about the lowest. A minimum or a hop wasn't kept if its atoms that move over 0.5 Å are 20 or more, and form a chain across the cell, and so join their own images. A glass can relax for good when it's disturbed. So at low or limiting minima the defect was undone and the film relaxed, and any gain of over 0.05 eV was added back there, and at each minimum that is nearer to that film than to the first. That test can miss a gain, so a low site may still owe some of its depth to one. It can also find a gain that a form hadn't taken, which puts that form too high. At −1, H was also searched throughout the cell as a hydroxyl beside two electrons that metals trap, mostly by drawing two metals together as the O between them made way, or by making room for a lone pair on any Sn, Sb or Ge. That search was at (¼, ¼, ¼), and passed over any form whose undoing left the glass itself lower. Each such form has its own correction for images. It had no hops, so how fast it arises is unknown. The table's energies are r²SCAN single points at 540 eV on the search's structures. An O's lowest minimum may also be one that the search for hops came upon, and the low sites were searched hardest. The cell's lowest were relaxed again at 540 eV. A linear fit of ours, of the hybrids' energies to interatomic distances, then picked any further minima of charge +1 that a hybrid might put under the lowest, and up to three of those were converged too. One was passed over if it lay in another relaxed film, or if its own or a neighbour's undoing showed a gain in r²SCAN, or by that fit one of over half its depth in a hybrid. No value is the fit's. A formation energy has the Fermi level at the same method's conduction edge, with the atoms at rest, counts O from ½O₂ and H from ½H₂, and has Kumagai and Oba's correction for a charge's images, as the mean over the cell's converged structures at that charge. The level is the Fermi level at which the lowest forms that were found at the two charges tie, wherever they lie in the cell. It's counted from that edge, so one in the gap is negative. Lengths, charges and harmonic wavenumbers are r²SCAN's. A metal counts as bonded to O and to H within 2.65 and 2.45 Å for In. A bond to O is broken or made if it passes that by 0.15 Å on both sides.", "film's_making": "The film is modelled by 6 cubic and periodic cells of 150 atoms, with no surface and no hydrogen of their own. They're fully oxidised (In at +3), so no cation dopes them, and they have no carriers. A learned potential cooled each from a melt, at 30 K/ps from 1,900 to 700 K, at no pressure. 6 more of this film's cells were dropped for beginning to crystallise. r²SCAN relaxed the cells to zero pressure, though a cube keeps a shear stress, mostly of 1 to 2 GPa, and aged them: it put a vacancy (neutral, and +2) or a proton at each O, or a hydride beside each metal atom, relaxed, undid that and relaxed again, and kept forms that were over 0.04 eV lower with no O–O or metal–metal bond. A wider search can still find lower ones. A sputtered or ALD film isn't made so, and its structure may differ.", "known_errors": "The following tests are of the same methods in amorphous In–Ga–Zn oxides, and not in this film. In six cells of different compositions, r²SCAN's search for the proton went on with more starts at every O and about 70% more hops, which lowered the lowest site in one, by 0.06 eV. An anneal by a learned potential, of 32 ps at up to 900 K, then led to a deeper site in two, by 0.12 and 0.18 eV (9 and 15% of the long-range barrier), or in all six, by up to 0.5, if changes that span the cell count. None of those cells was of lowered density. Some of a site's depth in a hybrid may be a gain of the film's that r²SCAN lacks. The remaining tests were of defects at single sites in such films. Forms in five compositions were relaxed again in cells eight times as large, in r²SCAN at the lower cutoff and with no new search. Some bare vacancies then gave their electrons to the band, and fell by 0.4 to 1.5 eV (30% of r²SCAN's gap or more), so the small cell can hold forms that a film wouldn't. They were all three neutral ones whose filled level lay within 0.3 eV of the conduction edge, three of 13 from there to 0.7, and seven of nine at +1 within 0.6, but none of 13 deeper forms. With electrons kept at the defect, 39 levels moved by 0.05 eV (root mean square; 4% of that gap), and 81 formation energies by 0.06, but 20 others, in which more than five atoms move over 0.5 Å, by 0.18 (15%). At the same structures, 16 r²SCAN levels differed in VASP by 0.04 eV, and 40 formation energies by 0.07 (root mean squares; 3 and 5% of the gap). From each method's conduction edge, 29 levels lay on average 0.57 eV higher in r²SCAN than in the RPA with G₀W₀'s edge, and 0.40 higher in HSE06 (19 and 14% of G₀W₀'s gap). DD-PBE0's and HISS's differed from the RPA's by 2 and 5% of it (root mean squares), though their gaps are 17% wider. Those tests were made before the hydroxyl was searched at −1. With about twice the starts its energy stayed within 0.05 eV at 17 of 24 sites, fell at six, by up to 0.3 eV (about 25% of r²SCAN's gap), and rose at one, by 0.4. A site then also starts from the whole cell's other minima, which lowered about one in eight, by a median of 0.3 eV and up to 1.2. Others may be missed by as much. In cells eight times as large, 20 forms with two electrons trapped beside one H were relaxed again too. Five of the nine whose filled level lay over r²SCAN's conduction edge or within 0.3 eV of it gave them to the band, but none of 11 deeper ones. With their electrons kept, their levels moved by 0.05 eV (root mean square; 3% of r²SCAN's gap). With the hydroxyl, 13 r²SCAN levels differed in VASP by 0.02 eV (2% of the gap), and 11 lay on average 0.57 eV over the RPA's, HSE06's 0.36 over, DD-PBE0's 0.04 under and HISS's 0.06 over (19, 12, 1 and 2% of G₀W₀'s gap). The correction for images puts its whole charge at the H, which by a model of two point charges lowers its level by about 0.02 eV.", "lab_check": "Nothing that this method gives for defects in this film has been checked against measurements. Against six measured amorphous oxides with Sn or Mg, HSE06's gaps were on average 31% too narrow, and HISS's and DD-PBE0's 12 and 15% off (root mean squares). What follows is of the same method in oxides of In, Ga and Zn alone. We found no measured thermodynamic level or formation energy of this defect in an amorphous film, so those and their trends with composition are unchecked. r²SCAN and HSE06 make H a shallow donor in crystalline ZnO, In₂O₃ and β-Ga₂O₃, as H or muonium is observed to be, while DD-PBE0 and HISS put its (+1/−1) level 0.3 eV under β-Ga₂O₃'s conduction edge. In dense amorphous InGaZnO₄ each method makes the lowest H⁺ stabler than the lowest H⁻ up to the conduction edge, in all eight cells, and in HSE06 no neutral atom was stable at any of 58 sites, as measured carriers and muons imply. A hydroxyl beside two trapped electrons, which was searched after that check, is stabler than the cell's lowest H⁺ at the edge in one of them in DD-PBE0 and HISS, and in none in r²SCAN or HSE06. With no bar set, H⁻'s filled level there (at the 50 or so sites where it stood out from the valence band) was on average 27% shallower in HSE06 than a measured state that grows with H but may be OH's, and 3 to 6% deeper in HISS and DD-PBE0. Five of hydrogen's harmonic wavenumbers in crystalline ZnO and In₂O₃ were 5.3% from measured ones in r²SCAN (root mean square, with the stretches' anharmonicity taken out), which just misses our bar of 5%. HSE06's gap of amorphous InGaZnO₄ is 21% under measured ones, and DD-PBE0's and HISS's are 8 to 9% over.", "cell": {"name": "cell 6", "atoms": "In60 O90", "side_Å": 12.55, "film's_density_g/cm³": 7.01, "defects_per_cm³": "5e+20"}, "table_in_r²SCAN": {"columns": "the O and its metals; and at its lowest minimum, H's distances to that O and to the next in Å, the furthest move of an atom of the film in Å, and the energy. Energies are in eV, over the table's lowest.", "rows": ["60 In4 1.035 1.53 1.4 0.96", "61 In4 1.080 1.29 0.7 0.49", "62 In4 0.979 2.01 0.8 0.82", "63 In4 0.970 2.49 0.9 1.18", "64 In4 1.008 1.67 0.5 1.52", "65 In3 1.017 1.66 0.8 0.27", "66 In3 1.029 1.45 0.1 0.21", "67 In4 1.010 1.72 0.7 0.61", "68 In4 1.020 1.50 2.2 0.33", "69 In4 1.034 1.64 0.6 1.43", "70 In4 1.000 1.65 0.7 1.79", "71 In4 1.014 1.59 0.6 1.53", "72 In3 0.984 1.96 0.6 1.00", "73 In4 1.005 1.65 0.8 1.25", "74 In4 0.996 1.75 0.4 1.53", "75 In3 0.994 1.63 0.6 0.77", "76 In4 1.031 1.51 1.1 1.17", "77 In3 1.030 1.60 0.3 0.23", "78 In4 1.005 1.79 1.0 1.19", "79 In4 1.065 1.45 0.5 0.82", "80 In3 0.987 1.93 0.4 0.90", "81 In4 1.011 1.54 0.9 0.73", "82 In4 0.983 1.90 0.5 1.00", "83 In3 1.010 1.57 0.5 0.37", "84 In4 0.994 1.71 1.0 0.59", "85 In3 0.964 2.42 0.3 1.25", "86 In4 1.001 1.76 1.4 0.89", "87 In4 1.034 1.53 0.6 1.41", "88 In4 1.006 1.58 0.6 1.07", "89 In3 0.968 2.21 0.4 0.56", "90 In4 0.980 1.91 0.6 1.23", "91 In4 1.015 1.61 1.0 1.06", "92 In4 0.987 1.86 1.4 0.92", "93 In3 0.970 1.98 0.2 0.80", "94 In4 1.010 1.68 1.6 1.05", "95 In4 0.993 1.79 0.6 1.19", "96 In4 1.010 1.63 0.4 0.92", "97 In3 0.977 2.07 0.2 0.88", "98 In4 0.990 1.70 0.8 0.97", "99 In4 0.969 2.22 0.6 1.03", "100 In4 0.973 2.04 0.7 1.10", "101 In4 1.044 1.41 0.4 0.94", "102 In4 0.969 2.25 1.0 0.64", "103 In4 0.996 1.92 0.9 1.78", "104 In5 0.980 2.07 0.4 1.03", "105 In4 0.970 2.12 0.6 0.68", "106 In4 1.028 1.58 0.8 0.63", "107 In4 1.000 1.65 0.7 1.05", "108 In3 1.066 1.39 0.9 0.19", "109 In4 1.008 1.66 0.5 1.09", "110 In3 0.969 2.48 0.2 0.96", "111 In4 0.995 1.79 0.6 1.64", "112 In3 0.997 1.68 0.5 0.87", "113 In4 0.969 1.88 0.6 1.05", "114 In4 0.976 2.17 0.9 0.85", "115 In3 0.989 1.89 0.7 0.00", "116 In4 1.031 1.55 0.5 1.40", "117 In5 1.010 1.55 1.0 0.52", "118 In3 0.987 1.85 0.8 0.42", "119 In4 0.998 1.67 1.0 1.24", "120 In4 0.985 1.83 0.7 1.14", "121 In4 0.993 1.74 0.6 1.30", "122 In4 1.005 1.65 1.3 1.01", "123 In4 0.998 1.70 0.5 1.60", "124 In4 0.971 2.19 0.4 1.10", "125 In4 0.983 2.03 0.4 1.35", "126 In4 1.013 1.62 0.4 1.22", "127 In4 0.983 1.79 0.5 0.48", "128 In4 0.989 1.76 0.4 1.28", "129 In3 1.029 1.64 0.3 1.25", "130 In4 0.990 1.82 0.8 1.27", "131 In4 1.002 1.68 0.5 1.51", "132 In4 1.005 1.59 1.1 0.81", "134 In4 1.063 1.48 0.9 1.20", "135 In4 1.019 1.56 0.8 1.10", "137 In4 0.985 1.88 0.7 1.13", "138 In4 0.998 1.70 0.5 1.49", "139 In3 0.979 1.92 0.4 1.04", "140 In4 1.008 1.62 0.8 1.03", "141 In4 1.036 1.44 0.5 1.10", "142 In3 0.996 1.74 0.6 0.49", "143 In3 0.979 1.79 0.3 0.46", "144 In4 0.984 1.73 0.5 1.46", "145 In4 0.976 1.92 0.8 1.42", "146 In3 0.972 2.13 0.6 1.06", "147 In4 1.036 1.52 0.5 1.41", "148 In4 0.983 1.95 1.2 0.89", "149 In3 0.969 2.43 0.2 0.76"], "mean_eV": 0.99, "standard_deviation_eV": 0.38, "mean_by_metals_eV": {"In3": "0.67 at 22 sites", "In4": "1.11 at 64 sites"}}, "O_on_which_no_minimum_was_kept": {"In4": 1, "In3": 1}, "cell's_gap_eV": {"r²SCAN": 0.96, "HSE06": 1.88, "DD-PBE0": 2.46, "HISS": 2.8, "HSE06, relaxed": 1.97}, "lowest_at_charge_+1": [{"site": "O 115 (In3)", "its_metals_in_the_perfect_film_(and_how_many_O_each_has)": "In at 2.11 Å (5 O), In at 2.13 Å (6 O), In at 2.20 Å (6 O)", "hydrogen_is": "a hydroxyl", "hydrogen": [{"nearest_O_Å": 0.988, "next_O_Å": 1.89, "between_those_O_Å": 2.81, "nearest_O's_metals": "In at 2.26 Å (6 O), In at 2.26 Å (5 O), In at 2.43 Å (6 O)", "Bader_charge_e": 0.61}], "H's_wavenumbers_cm⁻¹": [3305, 1124, 779], "film's_change": {"furthest_move": "O by 0.67 Å", "move_over_0.5_Å": "1 O", "bonds_broken": "1 In–O", "bonds_made": "1 In–O"}, "atoms_within_3.5_Å_xyz": "H 0.00 0.00 0.00; O 0.91 -0.27 -0.25; O -1.80 0.43 -0.39; O -0.56 0.76 2.00; In 1.56 1.40 -1.63; In 1.60 -2.04 0.97; In 0.52 -1.91 -2.00; In 1.04 1.97 1.88; O 0.42 0.13 -2.91; O 0.92 2.80 -0.20; In -1.61 0.88 -2.42; O 0.28 -3.05 -0.24; In -2.78 -1.37 0.07; In -2.40 1.65 1.33; In -1.11 -1.11 2.84; O -1.69 -2.00 -1.95; O -1.75 -2.55 1.50", "formation_energy_eV": {"r²SCAN": -1.86, "HSE06": -1.82, "DD-PBE0": -1.56, "HISS": -1.54, "HSE06, relaxed": -1.77}}, {"site": "O 115 (In3)", "its_metals_in_the_perfect_film_(and_how_many_O_each_has)": "In at 2.11 Å (5 O), In at 2.13 Å (6 O), In at 2.20 Å (6 O)", "hydrogen_is": "a hydroxyl", "hydrogen": [{"nearest_O_Å": 0.996, "next_O_Å": 1.77, "between_those_O_Å": 2.76, "nearest_O's_metals": "In at 2.25 Å (6 O), In at 2.26 Å (5 O), In at 2.49 Å (6 O)", "Bader_charge_e": 0.61}], "H's_wavenumbers_cm⁻¹": [3135, 1158, 969], "film's_change": {"furthest_move": "O by 0.30 Å"}, "atoms_within_3.5_Å_xyz": "H 0.00 0.00 0.00; O 0.99 -0.07 0.05; O -1.70 0.31 -0.38; O -0.66 0.78 2.20; In 1.58 1.29 -1.66; In 1.06 1.75 1.74; In 1.59 -2.07 0.89; O 0.44 -0.07 -2.85; O 0.96 2.77 -0.30; In -1.59 0.74 -2.43; O 0.26 -3.08 -0.30; In 0.48 -2.19 -2.18; In -2.76 -1.47 0.04; In -2.44 1.57 1.31; In -1.11 -1.19 2.80; O -1.71 -2.11 -2.03; O -1.73 -2.64 1.46", "formation_energy_eV": {"r²SCAN": -1.86, "HSE06": -1.77, "DD-PBE0": -1.51, "HISS": -1.43, "HSE06, relaxed": -1.77}, "notes": ["Converging it again in HSE06 moved an atom by 0.5 Å, to the same structure as another site, so the two count once in relaxed HSE06."]}], "lowest_H⁻_at_charge_−1,_from_154_starts": [{"hydrogen_is": "H on metal", "hydrogen": [{"nearest_O_Å": 2.612, "its_metals": "In at 1.80 Å (4 O), In at 2.20 Å (5 O)", "Bader_charge_e": -0.42}], "H's_wavenumbers_cm⁻¹": [1488, 790, 540], "film's_change": {"furthest_move": "O by 0.80 Å", "move_over_0.5_Å": "1 O", "bonds_broken": "1 In–O"}, "atoms_within_3.5_Å_xyz": "H 0.00 0.00 0.00; In 1.61 0.79 0.05; In -0.81 -1.39 1.51; O 0.33 -0.04 2.59; O -0.14 -0.97 -2.68; O -2.43 0.40 -1.57; O -1.35 -2.63 -0.13; O 2.52 -0.92 -1.37; O 2.04 1.72 -1.79; O 1.22 -2.58 1.47; O -0.24 3.11 -0.83; O 1.36 2.52 1.52; O -2.95 -0.68 1.19; O 3.09 -0.12 1.25; In -2.96 -1.42 -0.77; In -2.10 2.39 -1.44", "formation_energy_eV": {"r²SCAN": 1.09, "HSE06": 0.94, "DD-PBE0": 0.68, "HISS": 0.4, "HSE06, relaxed": 0.9}}, {"hydrogen_is": "H on metal", "hydrogen": [{"nearest_O_Å": 2.626, "its_metals": "In at 1.80 Å (4 O), In at 2.24 Å (5 O)", "Bader_charge_e": -0.43}], "H's_wavenumbers_cm⁻¹": [1462, 769, 549], "film's_change": {"furthest_move": "O by 0.83 Å", "move_over_0.5_Å": "2 O", "bonds_broken": "2 In–O"}, "atoms_within_3.5_Å_xyz": "H 0.00 0.00 0.00; In 1.66 0.71 0.03; In -0.78 -1.48 1.49; O 0.36 -0.15 2.60; O -0.18 -0.94 -2.63; O -1.32 -2.65 -0.18; O 2.50 -1.03 -1.39; O -0.11 3.03 -0.84; O 1.40 2.41 1.51; O -2.90 -0.74 1.14; O 2.09 1.62 -1.81; O -2.75 0.46 -1.68; O 1.24 -2.69 1.46; In -1.89 2.29 -1.54; O 3.11 -0.26 1.22; In -2.94 -1.45 -0.82", "formation_energy_eV": {"r²SCAN": 1.11, "HSE06": 1.0, "DD-PBE0": 0.74, "HISS": 0.51, "HSE06, relaxed": 0.9}}], "level_(+1/−1)_with_H⁻_alone_at_−1,_from_the_conduction_edge_eV": {"r²SCAN": 1.48, "HSE06": 1.38, "DD-PBE0": 1.12, "HISS": 0.97, "HSE06, relaxed": 1.34}, "methods_agree_on_its_sign": true, "lowest_hydroxyls_beside_two_trapped_electrons_at_charge_−1,_from_333_starts": [{"hydrogen_is": "a hydroxyl", "hydrogen": [{"nearest_O_Å": 0.979, "next_O_Å": 1.84, "between_those_O_Å": 2.6, "nearest_O's_metals": "In at 2.10 Å (6 O), In at 2.33 Å (6 O)", "Bader_charge_e": 0.58}], "trapped_electrons": {"of_the_highest_filled_level": "In with 3 O has 23% (and gains 0.70 e), In with 5 O has 10% (and gains 0.25 e)", "closest_of_those_metals": "In–In at 2.76 Å, against 3.34 in the perfect film"}, "H's_wavenumbers_cm⁻¹": [3467, 973, 819], "film's_change": {"furthest_move": "O by 1.15 Å", "move_over_0.5_Å": "3 O and 1 In", "bonds_broken": "3 In–O", "bonds_made": "3 In–O"}, "atoms_within_3.5_Å_xyz": "H 0.00 0.00 0.00; O -0.92 0.34 -0.04; O 1.07 -0.84 -1.24; In -0.73 -0.23 -2.29; In -0.88 2.43 -0.29; O 0.00 -2.72 1.15; O -1.48 -2.15 -1.46; In -1.99 -2.14 0.77; O -1.62 -0.76 2.45; In 0.70 -2.87 -0.81; O -0.32 1.84 -2.52; In 0.41 -1.46 2.82; O 0.93 3.23 0.38; In 2.89 -0.14 -1.93", "formation_energy_eV": {"r²SCAN": 0.28, "HSE06": 0.13, "DD-PBE0": -0.13, "HISS": -0.11, "HSE06, relaxed": 0.03}, "notes": ["Here, in r²SCAN and HSE06, the highest filled level lies over the conduction edge or within 0.3 eV of it, so in a larger cell the band may take its electrons."]}, {"hydrogen_is": "a hydroxyl", "hydrogen": [{"nearest_O_Å": 0.994, "next_O_Å": 1.69, "between_those_O_Å": 2.68, "nearest_O's_metals": "In at 2.09 Å (5 O), In at 2.20 Å (6 O)", "Bader_charge_e": 0.61}], "trapped_electrons": {"of_the_highest_filled_level": "In with 4 O has 16% (and gains 0.52 e), In with 5 O has 15% (and gains 0.46 e)", "closest_of_those_metals": "In–In at 3.17 Å, against 3.97 in the perfect film"}, "H's_wavenumbers_cm⁻¹": [3100, 1237, 902], "film's_change": {"furthest_move": "O by 2.65 Å", "move_over_0.5_Å": "2 O and 1 In", "bonds_broken": "4 In–O", "bonds_made": "2 In–O"}, "atoms_within_3.5_Å_xyz": "H 0.00 0.00 0.00; O 0.04 0.34 0.93; O -0.06 -0.58 -1.58; In 1.94 1.21 1.07; In -2.62 -0.63 0.04; O -1.33 -2.22 0.77; In -0.69 -1.08 2.45; O 2.68 -0.59 -0.35; In 1.79 0.15 -2.24; In -0.51 -2.68 -1.06; O 2.18 2.02 -0.82; In -1.90 2.41 -0.54; In -1.70 0.01 -2.85; O -0.13 3.34 0.13", "formation_energy_eV": {"r²SCAN": 0.57, "HSE06": 0.35, "DD-PBE0": 0.09, "HISS": 0.12, "HSE06, relaxed": 0.26}, "notes": ["Here, in r²SCAN and HSE06, the highest filled level lies over the conduction edge or within 0.3 eV of it, so in a larger cell the band may take its electrons.", "The film doesn't go back once this form is undone, but in r²SCAN stays 0.47 eV over where it began, which could hide a gain of its own."]}], "that_level_with_the_lower_of_H⁻_and_a_hydroxyl_beside_two_trapped_electrons_eV": {"r²SCAN": 1.07, "HSE06": 0.98, "DD-PBE0": 0.72, "HISS": 0.72, "HSE06, relaxed": 0.9}, "methods_agree_on_that_one's_sign": true, "note_on_it": "In r²SCAN and HSE06 it rests on a shallow trap, whose electrons the band may take in a larger cell.", "notes": ["The defect was undone at 47 minima of charge +1, and the film gained under 0.05 eV at each."], "run_times": ["rough r²SCAN relaxations of a search, in our DFT code, 162 runs (150 to 151 atoms): 118 to 1,837 s each on 4 vCPUs (AMD EPYC, Intel Xeon).", "r²SCAN single points at the search's sites, with the search for lower states, in our DFT code, 5 runs (151 atoms): 13 to 84 s each on one H100.", "r²SCAN relaxation and single point, in our DFT code, 11 runs (150 to 151 atoms): 133 to 417 s each on 8 vCPUs (AMD EPYC, Intel Xeon).", "single points in HSE06, DD-PBE0, HISS, with the search for lower states, in our DFT code, 19 runs (150 to 151 atoms): 35 to 65 s each on one H100.", "HSE06 relaxation and single point, in our DFT code, 10 runs (150 to 151 atoms): 20 to 30 s each on one H100.", "single points in r²SCAN, HSE06, DD-PBE0, HISS, with the search for lower states, in our DFT code (150 atoms): 2,131 s on 32 vCPUs (AMD EPYC).", "single points in HSE06, with the search for lower states, in our DFT code (150 atoms): 726 s on 32 vCPUs (AMD EPYC).", "the whole cell's rough r²SCAN force constants, by finite differences, in our DFT code, 10 runs (151 atoms): 103 to 143 s each on one H100.", "r²SCAN saddle search and single point, in our DFT code, 9 runs (151 atoms): 147 to 566 s each on 8 vCPUs (AMD EPYC, Intel Xeon).", "HSE06 saddle search and single point, in our DFT code, 9 runs (151 atoms): 26 to 36 s each on one H100.", "the whole cell's rough r²SCAN force constants, by finite differences, in our DFT code, 4 runs (151 atoms): 1,680 to 5,271 s each on 16 vCPUs (AMD EPYC, Intel Xeon).", "the molecule H₂ in each method, in our DFT code (2 atoms): 105 s on 8 vCPUs (AMD EPYC).", "r²SCAN force constants by finite differences, in our DFT code, 9 runs (151 atoms): 286 to 913 s each on 8 vCPUs (AMD EPYC, Intel Xeon)."]}